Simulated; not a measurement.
{"material": "amorphous SiO₂/largely crystalline HfO₂ with an oxide layer of 75% Lu and 25% Dy", "family": "dipole layers between amorphous silica and largely crystalline hafnia", "design": {"dopant": "Dy", "codopant": "Lu", "share": 75}, "added_cations_1e14_per_cm2": {"Dy": 1.81, "Lu": 5.44}, "method": "Learned potentials made this structure. NEP89 quenched the two films, and PET-MAD relaxed them, and then, with every mass set to 25 u, melted the middle of the stack at 5000 K, held it at 3200 K for 4.5 ps, cooled it to 1400 K in 9 ps and then to 100 K, and relaxed it. r²SCAN in our DFT code at 500 eV (PAW, Γ point, dipole correction) then relaxed it for up to 12 steps, towards 0.12 eV/Å. Atoms tagged 0 stayed where the potentials put them, and those tagged 2 moved as one body. The undoped stacks' and crystalline oxides' values were calculated beforehand in our DFT code, with the same PAW files. A threshold shift is the vacuum step of a blank, which is the same stack with a layer of HfO₂, less this stack's. The learned potential is poor for open 4f shells, so it melted Y in place of Dy, and only the DFT relaxation tells the two apart. There Dy is trivalent, with its 4f electrons held in the core, so their levels are left out of the gap.", "check_against_measurements": "This method missed its check: for six elements, differences between mean shifts were 0.32 V off, where 0.25 was allowed and predicting no change gives 0.44. That supports a large change's direction, and not its size. The other quantities are unchecked. Measured with Dy alone, in other stacks: about −0.25 V from a 1 nm cap, of which an unknown share reached the interface (Van Elshocht et al., Journal of Vacuum Science and Technology B 27, 209, 2009). No measured shift was compared for Lu.", "limits": "There is no silicon channel, gate metal or fixed charge, and the layer was put at the interface by hand. The potentials have no explicit long-range electrostatics. PET-MAD's energies favour large dipoles more than r²SCAN's do, so it probably exaggerates differences between layers. The slab's free faces can set its gap. The melt's height is fixed by an assumed volume for each oxide, which the added thickness mostly repeats.", "note": "This is one small glass. Its step scatters from glass to glass by 0.6 to 1.2 V, depending on the layer, so only the mean of many is a prediction. A state's shares are as our DFT code divides it among the atoms, and another division would give other shares.", "caution": "Some of these results are doubtful; see the notes after them.", "zero_of_the_shifts": "The blank only adds HfO₂ to HfO₂, which should shift nothing, yet its vacuum step lies 0.26 ± 0.05 V from that of the stack with no layer, for an unknown cause. So the zero of these shifts is unsure by about that much, and those from the blank were mostly more negative than the measured ones.", "threshold_shift_of_all_cells_V": {"mean": -0.384, "standard_error": 0.072, "cells": 127, "mean_from_the_stack_with_no_layer": -0.117}, "r2SCAN": {"vacuum_step_hafnia_less_silica_eV": -0.726, "slab_gap_eV": 4.412, "highest_filled_state_shares": {"Si": 0.0, "O": 0.95, "Hf": 0.04, "Lu": 0.01, "Dy": 0.0}, "lowest_empty_state_shares": {"Si": 0.1, "O": 0.65, "Hf": 0.03, "Lu": 0.19, "Dy": 0.02}, "threshold_shift_V": -1.057, "largest_force_left_eV_per_angstrom": 0.118, "dopants": {"Dy": {"effective_coordination_number": 4.97, "oxygen_bond_angstrom": 2.257, "share_of_its_oxygens_on_Si": 0.7, "share_of_its_oxygens_on_Hf": 0.2}, "Lu": {"effective_coordination_number": 4.98, "oxygen_bond_angstrom": 2.205, "share_of_its_oxygens_on_Si": 0.46, "share_of_its_oxygens_on_Hf": 0.58}}, "Si_O_Si_bridges": 41, "oxygens_on_one_Si": 14, "O_O_bonds": 0}, "structure_from_the_learned_potentials": {"cell_angstrom": [10.5, 10.5, 29.0], "elements": "Si Si Si O O Si O Si O O O O O Si O Si O Si O O O Si O O Si O O O O O Si Si Si O Si Si O Si O O O O Si O Si O O O O O Si Si O O O Si Si O O O Si O O Si O O O O O O O O O O Hf O Hf Hf Hf O O Hf O O O O O O Hf Hf O Hf Hf O O Hf Hf O O Hf Hf Hf O O O Hf O Hf O Hf Hf O O O O O Hf O O Hf O O O O O O O O O O Hf O O O O O Hf O O Hf O O O Hf Lu O O O O Lu O O O Lu Lu O O Dy Lu O O O Dy Lu", "tags": "01111111100001010101110111110010001100111110011111000000000100001001011121112222112112211221212212122121211122121112112211112121121122212122222111111111111111111111", "positions_angstrom": [[6.223, 4.49, 6.44], [6.328, 4.632, 9.428], [8.26, 2.497, 10.537], [4.38, 9.948, 12.797], [6.054, 3.836, 14.305], [1.371, 5.73, 10.782], [0.893, 4.897, 9.448], [10.398, 9.187, 12.952], [0.503, 0.141, 13.437], [4.187, 0.811, 5.789], [7.568, 8.087, 5.891], [6.368, 3.982, 7.968], [7.666, 4.291, 5.692], [6.148, 3.724, 15.95], [9.73, 7.758, 7.372], [3.588, 0.315, 11.638], [4.166, 2.169, 7.984], [7.333, 1.041, 15.377], [9.373, 4.705, 7.626], [2.619, 3.493, 18.027], [6.268, 8.472, 14.097], [5.31, 9.794, 14.168], [4.89, 8.663, 6.244], [2.5, 9.806, 10.929], [7.778, 7.861, 13.844], [7.014, 6.064, 9.902], [7.743, 6.703, 12.752], [7.772, 1.011, 10.198], [3.679, 10.112, 8.083], [10.27, 10.38, 7.1], [7.241, 10.224, 9.367], [9.988, 9.17, 8.114], [6.169, 7.696, 6.7], [6.127, 0.39, 8.265], [6.237, 7.551, 9.896], [4.388, 5.633, 10.991], [9.416, 6.224, 5.343], [9.2, 7.764, 5.838], [8.65, 2.633, 12.078], [4.741, 4.801, 9.639], [0.07, 9.03, 11.335], [8.556, 7.347, 15.175], [1.359, 8.823, 10.331], [8.571, 9.499, 8.791], [10.389, 3.931, 8.639], [4.819, 7.189, 10.638], [9.534, 4.256, 14.085], [9.473, 3.057, 9.656], [4.286, 9.882, 15.453], [8.699, 1.772, 14.869], [9.216, 4.729, 5.996], [3.746, 9.859, 6.463], [6.428, 7.874, 8.324], [5.076, 3.48, 5.834], [2.205, 9.547, 5.922], [0.645, 10.102, 5.767], [0.906, 2.618, 6.097], [0.977, 9.071, 8.734], [0.717, 1.18, 5.295], [7.017, 3.578, 10.47], [3.995, 2.358, 6.363], [5.842, 6.102, 6.402], [2.51, 2.918, 5.971], [4.596, 0.791, 8.746], [4.502, 0.829, 10.359], [0.59, 2.769, 7.717], [10.373, 3.712, 5.42], [3.03, 1.622, 12.409], [10.183, 8.895, 5.072], [6.656, 9.06, 10.413], [6.381, 0.534, 14.163], [2.851, 5.232, 11.307], [9.686, 4.704, 22.106], [7.963, 0.835, 20.258], [7.836, 4.822, 18.625], [0.945, 2.307, 15.308], [0.937, 0.569, 22.399], [6.186, 8.477, 23.496], [2.682, 3.23, 23.498], [6.186, 9.951, 22.107], [7.951, 3.373, 20.086], [9.668, 2.252, 19.831], [6.186, 1.978, 21.914], [0.93, 0.816, 20.224], [1.091, 8.566, 19.511], [4.434, 1.934, 23.871], [0.936, 1.939, 23.871], [4.301, 3.359, 19.998], [6.13, 2.172, 19.846], [9.686, 3.232, 23.499], [2.687, 9.954, 22.113], [9.665, 7.492, 19.721], [6.183, 3.229, 23.498], [9.613, 3.621, 18.213], [0.936, 7.187, 23.872], [9.689, 8.481, 23.5], [2.5, 3.593, 15.956], [2.686, 1.981, 21.913], [2.651, 0.665, 18.188], [4.436, 0.567, 22.398], [4.434, 5.815, 22.392], [7.883, 10.104, 18.541], [6.189, 7.227, 21.909], [4.435, 6.103, 20.272], [7.932, 1.934, 23.87], [0.816, 10.224, 18.363], [4.205, 8.55, 19.403], [2.699, 2.069, 19.75], [7.937, 7.184, 23.865], [0.935, 5.82, 22.396], [6.155, 7.537, 19.697], [0.932, 4.381, 23.925], [9.642, 6.098, 18.305], [0.888, 6.104, 20.25], [7.561, 4.452, 16.446], [4.434, 4.375, 23.92], [0.877, 4.866, 18.545], [0.781, 4.804, 16.379], [9.692, 1.983, 21.915], [2.687, 8.479, 23.498], [6.364, 8.805, 18.113], [6.128, 6.076, 18.346], [9.572, 8.864, 17.992], [7.979, 8.635, 20.009], [7.934, 4.376, 23.921], [7.923, 6.136, 20.233], [9.688, 9.954, 22.112], [1.059, 9.91, 16.359], [2.533, 4.658, 14.228], [6.185, 4.701, 22.106], [2.706, 7.329, 19.839], [0.956, 3.35, 19.93], [4.437, 7.182, 23.865], [2.685, 7.23, 21.912], [9.697, 7.233, 21.912], [2.676, 6.038, 18.299], [7.935, 5.816, 22.394], [4.409, 0.851, 20.245], [2.683, 4.703, 22.11], [7.936, 0.565, 22.399], [4.438, 9.624, 23.923], [7.934, 9.626, 23.924], [0.938, 9.629, 23.928], [4.456, 4.773, 18.563], [4.016, 3.441, 13.292], [1.729, 7.26, 10.376], [0.57, 8.076, 13.927], [6.241, 0.846, 18.36], [7.903, 10.32, 16.303], [9.519, 3.466, 16.094], [8.795, 9.177, 13.4], [4.666, 4.299, 16.459], [6.164, 3.598, 18.411], [2.291, 0.454, 14.897], [10.171, 2.169, 13.455], [3.555, 2.191, 15.036], [5.222, 4.961, 12.186], [0.556, 5.828, 14.112], [9.609, 9.035, 15.84], [6.455, 2.129, 16.184], [9.668, 0.934, 18.263], [0.365, 5.548, 11.987], [7.489, 4.613, 12.827], [4.618, 10.09, 17.954]]}, "structure_after_r2SCAN": {"cell_angstrom": [10.5, 10.5, 29.0], "elements": "Si Si Si O O Si O Si O O O O O Si O Si O Si O O O Si O O Si O O O O O Si Si Si O Si Si O Si O O O O Si O Si O O O O O Si Si O O O Si Si O O O Si O O Si O O O O O O O O O O Hf O Hf Hf Hf O O Hf O O O O O O Hf Hf O Hf Hf O O Hf Hf O O Hf Hf Hf O O O Hf O Hf O Hf Hf O O O O O Hf O O Hf O O O O O O O O O O Hf O O O O O Hf O O Hf O O O Hf Lu O O O O Lu O O O Lu Lu O O Dy Lu O O O Dy Lu", "tags": "01111111100001010101110111110010001100111110011111000000000100001001011121112222112112211221212212122121211122121112112211112121121122212122222111111111111111111111", "positions_angstrom": [[6.223, 4.49, 6.44], [6.272, 4.661, 9.409], [8.195, 2.54, 10.509], [4.117, 10.083, 12.818], [5.84, 3.927, 14.227], [1.315, 5.756, 10.769], [0.886, 4.916, 9.424], [10.215, 9.27, 12.891], [0.334, 0.229, 13.352], [4.187, 0.811, 5.789], [7.568, 8.087, 5.891], [6.368, 3.982, 7.968], [7.666, 4.291, 5.692], [5.911, 3.864, 15.873], [9.73, 7.758, 7.372], [3.442, 0.431, 11.581], [4.166, 2.169, 7.984], [7.127, 1.184, 15.273], [9.373, 4.705, 7.626], [2.341, 3.722, 17.93], [6.052, 8.601, 13.993], [5.102, 9.918, 14.137], [4.89, 8.663, 6.244], [2.383, 9.898, 10.891], [7.555, 7.975, 13.724], [6.976, 6.072, 9.903], [7.517, 6.806, 12.643], [7.773, 1.035, 10.169], [3.679, 10.112, 8.083], [10.27, 10.38, 7.1], [7.242, 10.232, 9.363], [9.988, 9.17, 8.114], [6.169, 7.696, 6.7], [6.127, 0.39, 8.265], [6.221, 7.572, 9.899], [4.318, 5.682, 10.914], [9.416, 6.224, 5.343], [9.2, 7.764, 5.838], [8.518, 2.71, 12.058], [4.68, 4.87, 9.551], [-0.034, 9.055, 11.292], [8.301, 7.471, 15.073], [1.291, 8.85, 10.337], [8.571, 9.499, 8.791], [10.389, 3.931, 8.639], [4.768, 7.235, 10.588], [9.336, 4.381, 14.016], [9.45, 3.092, 9.667], [4.093, 10.006, 15.436], [8.504, 1.88, 14.756], [9.216, 4.729, 5.996], [3.746, 9.859, 6.463], [6.428, 7.874, 8.324], [5.076, 3.48, 5.834], [2.205, 9.547, 5.922], [0.645, 10.102, 5.767], [0.906, 2.618, 6.097], [0.977, 9.071, 8.734], [0.717, 1.18, 5.295], [6.923, 3.578, 10.43], [3.995, 2.358, 6.363], [5.842, 6.102, 6.402], [2.51, 2.918, 5.971], [4.596, 0.791, 8.746], [4.474, 0.83, 10.352], [0.59, 2.769, 7.717], [10.373, 3.712, 5.42], [2.869, 1.796, 12.223], [10.183, 8.895, 5.072], [6.652, 9.076, 10.409], [6.153, 0.67, 14.082], [2.798, 5.242, 11.265], [9.372, 4.962, 21.971], [7.678, 1.086, 20.126], [7.547, 5.058, 18.488], [0.727, 2.396, 15.278], [0.622, 0.827, 22.264], [5.871, 8.735, 23.361], [2.367, 3.489, 23.363], [5.871, 10.209, 21.972], [7.647, 3.623, 19.95], [9.363, 2.487, 19.699], [5.871, 2.237, 21.778], [0.626, 1.061, 20.084], [0.81, 8.806, 19.398], [4.119, 2.192, 23.736], [0.621, 2.197, 23.736], [4.017, 3.607, 19.869], [5.834, 2.419, 19.711], [9.371, 3.491, 23.363], [2.372, 10.212, 21.977], [9.362, 7.72, 19.598], [5.868, 3.488, 23.363], [9.327, 3.859, 18.108], [0.621, 7.445, 23.737], [9.374, 8.74, 23.365], [2.266, 3.697, 15.864], [2.372, 2.239, 21.778], [2.337, 0.928, 18.022], [4.121, 0.825, 22.263], [4.119, 6.074, 22.256], [7.58, 10.323, 18.433], [5.874, 7.486, 21.774], [4.13, 6.332, 20.132], [7.617, 2.192, 23.734], [0.522, 10.455, 18.257], [3.906, 8.779, 19.307], [2.403, 2.32, 19.619], [7.622, 7.442, 23.73], [0.62, 6.078, 22.26], [5.852, 7.759, 19.567], [0.617, 4.639, 23.79], [9.357, 6.336, 18.167], [0.587, 6.343, 20.112], [7.313, 4.636, 16.321], [4.12, 4.633, 23.784], [0.593, 5.091, 18.421], [0.537, 4.944, 16.253], [9.377, 2.241, 21.78], [2.372, 8.738, 23.363], [6.06, 9.03, 17.996], [5.826, 6.303, 18.207], [9.286, 9.088, 17.923], [7.67, 8.874, 19.9], [7.619, 4.635, 23.786], [7.622, 6.38, 20.088], [9.374, 10.212, 21.976], [0.807, 10.004, 16.28], [2.312, 4.751, 14.138], [5.87, 4.959, 21.971], [2.406, 7.558, 19.707], [0.659, 3.593, 19.81], [4.122, 7.44, 23.73], [2.37, 7.489, 21.776], [9.382, 7.491, 21.777], [2.381, 6.267, 18.157], [7.62, 6.074, 22.259], [4.09, 1.093, 20.096], [2.368, 4.961, 21.974], [7.621, 0.824, 22.263], [4.123, 9.882, 23.788], [7.62, 9.884, 23.789], [0.623, 9.887, 23.793], [4.165, 5.004, 18.432], [3.83, 3.555, 13.198], [1.686, 7.295, 10.412], [0.352, 8.175, 13.9], [5.946, 1.068, 18.257], [7.649, 10.448, 16.199], [9.268, 3.582, 16.009], [8.597, 9.268, 13.269], [4.406, 4.432, 16.328], [5.874, 3.82, 18.256], [2.075, 0.525, 14.88], [10.061, 2.286, 13.394], [3.321, 2.291, 14.938], [5.149, 4.997, 12.094], [0.374, 5.934, 14.08], [9.355, 9.134, 15.776], [6.288, 2.281, 16.106], [9.375, 1.174, 18.108], [0.29, 5.562, 11.95], [7.342, 4.682, 12.798], [4.311, 10.319, 17.871]]}, "notes_on_the_results": {"known_limit": "Where our DFT code holds a lanthanide's 4f shell in the core, it uses pslibrary's PAW files with an added f projector. That projector was set by agreement with VASP, so a repeat in VASP isn't wholly independent. "}, "run_times": ["melt and quench of 2 cells with the learned potential PET-MAD, 64 runs (164 atoms): 2,667 to 5,602 s each on 4 vCPUs (AMD EPYC, Intel Xeon).", "r²SCAN relaxation in our DFT code, 127 runs (164 atoms): 112 to 2,844 s each on 16 vCPUs (AMD EPYC, Intel Xeon).", "HSE06 single point in our DFT code, 4 runs (164 atoms): 563 to 2,771 s each on 16 vCPUs (AMD EPYC, Intel Xeon)."]}